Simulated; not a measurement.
{"formula": "CsMnZrS3", "space_group": "Cmcm", "property": "orbital make-up of the electronic states", "method": {"name": "r²SCAN+rVV10, with Löwdin's projections of the states", "program": "our DFT code", "known_error": "In our tests on 61 crystals, our DFT code and VASP agreed within 0.05 eV on a centre and 1 point on a share nine times in ten, but another choice of orbitals often changes a share by 10 to 60% of itself, and typically moves a centre by 0.1 eV, or by 0.3 for an early metal's d and 0.7 for a metal's p."}, "notes": ["Our DFT code projects the states on free atoms' orbitals, made orthogonal by Löwdin's method, and our own script averages over energy, so counts and shares are approximate.", "A shell's centre is the mean energy of the middle 80% of its filled states, over all its element's atoms, and its marks are the means around their 10% and 90% points. Its count includes its share of the bonds, so a formally empty shell has one too.", "Energies are from the Fermi level, and states are counted down to −12 eV, or −17 for Cs 5p, Zr 4d and S 3p. A shell may have gaps between its marks, so its centre is a mean and needn't be a level. Weight in a distant band can pull a mark far out, and the centre too.", "Densities of states are of both spins, and are converged to about 5%, except beside narrow peaks and in dips. Those at the Fermi level are averaged over about 0.1 eV, so beside a steep edge they take in its tail.", "The empty d shell of Cs isn't projected on, though those of Ca, Sr and Ba are. So the other atoms' figures take in part of that weight, and can read up to about a fifth higher than they would beside one of those three.", "The rest of the states lies in shells that aren't named, such as most elements' outer s, or in no orbital, as between the atoms. Most metals' empty p shells aren't projected on, so their neighbours' counts and shares take in part of that weight.", "These states are calculated without spin–orbit coupling, which would split Cs 5p.", "The remaining notes are on the crystal's structure and ground state.", "Without a U, r²SCAN+rVV10 can turn an insulating sulfide or selenide with moments into a metal, as r²SCAN did GaV₄S₈ in our tests, though most such metals had no gap in HSE06 either.", "r²SCAN+rVV10 can give a metal moments that are too large, or that the real one lacks, and can choose the wrong order."], "caution": "The crystal's structure or ground state is in some doubt; see the notes after the results.", "structure": {"cell": {"a": 3.831, "b": 15.396, "c": 9.982}, "sites": [["Cs", "4c", 0, 0.2612, 0.25], ["Mn", "4c", 0, 0.5384, 0.25], ["Zr", "4a", 0, 0, 0], ["S", "4c", 0, 0.9476, 0.25], ["S", "8f", 0, 0.3866, 0.5479]], "relaxed_in": "r²SCAN+rVV10", "starting_structure": "a calculated one from the Alexandria database"}, "values": {"filled_shells": {"Cs 5p": {"electrons_per_atom": 6.0, "centre_eV": -9.66, "lower_mark_eV": -10.2, "upper_mark_eV": -9.0}, "Mn 3d": {"electrons_per_atom": 5.5, "centre_eV": -3.35, "lower_mark_eV": -5.3, "upper_mark_eV": -1.3}, "Zr 4d": {"electrons_per_atom": 2.8, "centre_eV": null, "lower_mark_eV": null, "upper_mark_eV": -0.5}, "S 3p": {"electrons_per_atom": 4.9, "centre_eV": -4.23, "lower_mark_eV": -5.8, "upper_mark_eV": -2.3}}, "states_at_the_fermi_level_per_eV_per_atom": 0.22, "mean_states_per_eV_per_atom_in_ranges_from_the_fermi_level": {"−1.5 to 0 eV": 0.21, "−0.3 to 0 eV": 0.19, "0 to 0.3 eV": 0.29, "0 to 1.5 eV": 0.42}, "shares_at_the_fermi_level_percent": {"Zr 4d": 58, "Mn 3d": 22, "S 3p": 11, "the rest": 9}, "states_at_the_fermi_level_per_eV_per_atom_of_its_element": {"Mn 3d": 0.29, "Zr 4d": 0.76, "S 3p": 0.049}}, "ground_state": {"method": "r²SCAN+rVV10", "program": "our DFT code", "energy_above_hull_meV_per_atom": 16, "magnetic_order": "ferromagnetic", "kind_of_order_is_decided_in_this_method": false}, "notes_on_the_results": {"notes": ["Part of Zr 4d lies far down, among the s bands, which pull its lower mark down to −10.2 eV, and can pull its centre too, which comes out at −3.96 eV, so neither is given as a value.", "Within 1.5 eV of the Fermi level the density of states, per eV and atom and averaged over about 0.1 eV, is highest (0.86) at the upper end of that range. Within 1.5 eV of the Fermi level it is lowest (0.089) at −1.10 eV.", "The remaining notes are on the crystal's structure and ground state.", "The magnetic order is undecided, since the lowest states are too close to rank with confidence."]}, "run_times": {"this_property": ["Our DFT code, r²SCAN+rVV10 single point with density of states (12 atoms, 400 k-points, 2,268-point k-mesh for the density of states, spin-polarised): 3.0 min on 16 vCPUs (Intel Xeon)."]}}